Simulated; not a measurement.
{"series": "on several surfaces: ZnMe₂ binds at X–H and loses Me as CH₄", "what_changes": "the surface", "about": "These values are gathered from the members' own records, and the series may have further members that aren't given here. A pair of members is compared in the methods that have both. The methods disagree on it if two put it in opposite orders, each by more than any stated margin, and it's otherwise too close to tell if one is within that margin. Signs are counted likewise. A percentage is null where the mean size is within the margin. Agreement between methods doesn't show that they're right.", "quantities": [{"quantity": "the barrier from the lowest earlier minimum on the surface to the saddle, in eV", "methods_and_checks": ["Plane-wave PAW DFT on slabs in the DFT code, with no zero-point terms. A learned potential proposed the structures, r²SCAN+rVV10 converged them, and any other method is a single point on those. This sort of step missed our check against measurements. Against 4 measured apparent activation energies, of silanes with silica's OH and of water with Al–CH₃, with zero-point terms added, r²SCAN+rVV10 was off by 0.27 eV on average (31% of their mean size), and too low in 2. On the same structures the error was 0.26 eV (30%) in HSE06-D3(BJ), 0.28 eV (33%) in rev-vdW-DF2, 0.48 eV (56%) in RPBE. Of 5 differences over 0.3 eV between those cases, r²SCAN+rVV10 had the right sign in 3, and was off by 0.45 eV (55%) on average. One reference was measured in supercritical CO₂, and one is our slope through two measured rates. No barrier of a metal precursor, or on a nitride, was checked. As a rough test of energies, one molecule's ligand exchanges in r²SCAN+rVV10 released this share of a whole cycle's measured heat, which includes the film's condensation: 72% for Al₂O₃. RPBE has no dispersion term, so can put a state that dispersion binds, as it does a large adsorbed molecule, far too high. The methods' agreement is therefore also counted without it."], "members": [{"member": "hydroxylated bixbyite In₂O₃(111), with 3.4 bridging OH per nm²", "r²SCAN+rVV10": 0.85, "HSE06-D3(BJ)": 0.97, "rev-vdW-DF2": 0.81, "RPBE": 0.83, "ωB97M-V": 1.08}, {"member": "hydroxylated rutile SnO₂(110), with 4.7 terminal OH and 4.7 bridging OH per nm²", "r²SCAN+rVV10": 0.37, "HSE06-D3(BJ)": 0.39, "rev-vdW-DF2": 0.44, "RPBE": 0.51}, {"member": "hydroxylated wurtzite ZnO(0001), with 5.6 bridging OH per nm²", "note": "Only a later part of the step has a saddle."}, {"member": "hydroxylated β-Ga₂O₃(010), with 5.8 terminal OH and 5.8 bridging OH per nm²", "r²SCAN+rVV10": 0.33, "HSE06-D3(BJ)": 0.38, "rev-vdW-DF2": 0.39, "RPBE": 0.38, "ωB97M-V": 0.45}], "agreement": {"margin": 0.03, "all methods but RPBE": {"on_each_member's_sign": {"agree": 3, "disagree": 0}, "on_each_pair's_order": {"agree": 2, "disagree": 0, "too_close_to_tell": 1}}, "all methods": {"on_each_member's_sign": {"agree": 3, "disagree": 0}, "on_each_pair's_order": {"agree": 2, "disagree": 0, "too_close_to_tell": 1}}, "HSE06-D3(BJ) against r²SCAN+rVV10": {"on_each_member's_sign": {"agree": 3, "disagree": 0}, "on_each_pair's_order": {"agree": 2, "disagree": 0, "too_close_to_tell": 1}, "mean_difference": 0.0633, "mean_absolute_difference_as_percent_of_the_mean_size": 12.3, "mean_absolute_difference_in_changes_between_members_as_percent_of_their_mean_size": 19.2}, "rev-vdW-DF2 against r²SCAN+rVV10": {"on_each_member's_sign": {"agree": 3, "disagree": 0}, "on_each_pair's_order": {"agree": 3, "disagree": 0}, "mean_difference": 0.03, "mean_absolute_difference_as_percent_of_the_mean_size": 11.0, "mean_absolute_difference_in_changes_between_members_as_percent_of_their_mean_size": 21.2}, "ωB97M-V against r²SCAN+rVV10": {"on_each_member's_sign": {"agree": 2, "disagree": 0}, "on_each_pair's_order": {"agree": 1, "disagree": 0}, "mean_difference": 0.175, "mean_absolute_difference_as_percent_of_the_mean_size": 29.7, "mean_absolute_difference_in_changes_between_members_as_percent_of_their_mean_size": 21.2}, "RPBE against r²SCAN+rVV10": {"on_each_member's_sign": {"agree": 3, "disagree": 0}, "on_each_pair's_order": {"agree": 3, "disagree": 0}, "mean_difference": 0.0567, "mean_absolute_difference_as_percent_of_the_mean_size": 13.5, "mean_absolute_difference_in_changes_between_members_as_percent_of_their_mean_size": 30.8}}}, {"quantity": "the largest rise on the whole way from the reactants to the products, any desorption included, in eV", "methods_and_checks": ["Plane-wave PAW DFT on slabs in the DFT code, with no zero-point terms. A learned potential proposed the structures, r²SCAN+rVV10 converged them, and any other method is a single point on those. This sort of step missed our check against measurements. Against 4 measured apparent activation energies, of silanes with silica's OH and of water with Al–CH₃, with zero-point terms added, r²SCAN+rVV10 was off by 0.27 eV on average (31% of their mean size), and too low in 2. On the same structures the error was 0.26 eV (30%) in HSE06-D3(BJ), 0.28 eV (33%) in rev-vdW-DF2, 0.48 eV (56%) in RPBE. Of 5 differences over 0.3 eV between those cases, r²SCAN+rVV10 had the right sign in 3, and was off by 0.45 eV (55%) on average. One reference was measured in supercritical CO₂, and one is our slope through two measured rates. No barrier of a metal precursor, or on a nitride, was checked. As a rough test of energies, one molecule's ligand exchanges in r²SCAN+rVV10 released this share of a whole cycle's measured heat, which includes the film's condensation: 72% for Al₂O₃. RPBE has no dispersion term, so can put a state that dispersion binds, as it does a large adsorbed molecule, far too high. The methods' agreement is therefore also counted without it."], "members": [{"member": "hydroxylated bixbyite In₂O₃(111), with 3.4 bridging OH per nm²", "r²SCAN+rVV10": 0.85, "HSE06-D3(BJ)": 0.97, "rev-vdW-DF2": 0.81, "RPBE": 0.93, "ωB97M-V": 1.08}, {"member": "hydroxylated rutile SnO₂(110), with 4.7 terminal OH and 4.7 bridging OH per nm²", "r²SCAN+rVV10": 0.37, "HSE06-D3(BJ)": 0.39, "rev-vdW-DF2": 0.44, "RPBE": 0.85}, {"member": "hydroxylated wurtzite ZnO(0001), with 5.6 bridging OH per nm²", "note": "Only a later part of the step has a saddle."}, {"member": "hydroxylated β-Ga₂O₃(010), with 5.8 terminal OH and 5.8 bridging OH per nm²", "r²SCAN+rVV10": 0.33, "HSE06-D3(BJ)": 0.38, "rev-vdW-DF2": 0.39, "RPBE": 0.64, "ωB97M-V": 0.45}], "agreement": {"margin": 0.03, "all methods but RPBE": {"on_each_member's_sign": {"agree": 3, "disagree": 0}, "on_each_pair's_order": {"agree": 2, "disagree": 0, "too_close_to_tell": 1}}, "all methods": {"on_each_member's_sign": {"agree": 3, "disagree": 0}, "on_each_pair's_order": {"agree": 2, "disagree": 0, "too_close_to_tell": 1}}, "HSE06-D3(BJ) against r²SCAN+rVV10": {"on_each_member's_sign": {"agree": 3, "disagree": 0}, "on_each_pair's_order": {"agree": 2, "disagree": 0, "too_close_to_tell": 1}, "mean_difference": 0.0633, "mean_absolute_difference_as_percent_of_the_mean_size": 12.3, "mean_absolute_difference_in_changes_between_members_as_percent_of_their_mean_size": 19.2}, "rev-vdW-DF2 against r²SCAN+rVV10": {"on_each_member's_sign": {"agree": 3, "disagree": 0}, "on_each_pair's_order": {"agree": 3, "disagree": 0}, "mean_difference": 0.03, "mean_absolute_difference_as_percent_of_the_mean_size": 11.0, "mean_absolute_difference_in_changes_between_members_as_percent_of_their_mean_size": 21.2}, "ωB97M-V against r²SCAN+rVV10": {"on_each_member's_sign": {"agree": 2, "disagree": 0}, "on_each_pair's_order": {"agree": 1, "disagree": 0}, "mean_difference": 0.175, "mean_absolute_difference_as_percent_of_the_mean_size": 29.7, "mean_absolute_difference_in_changes_between_members_as_percent_of_their_mean_size": 21.2}, "RPBE against r²SCAN+rVV10": {"on_each_member's_sign": {"agree": 3, "disagree": 0}, "on_each_pair's_order": {"agree": 3, "disagree": 0}, "mean_difference": 0.29, "mean_absolute_difference_as_percent_of_the_mean_size": 56.1, "mean_absolute_difference_in_changes_between_members_as_percent_of_their_mean_size": 76.9}}}, {"quantity": "the saddle's energy from the gas, in eV", "methods_and_checks": ["Plane-wave PAW DFT on slabs in the DFT code, with no zero-point terms. A learned potential proposed the structures, r²SCAN+rVV10 converged them, and any other method is a single point on those. This sort of step missed our check against measurements. Against 4 measured apparent activation energies, of silanes with silica's OH and of water with Al–CH₃, with zero-point terms added, r²SCAN+rVV10 was off by 0.27 eV on average (31% of their mean size), and too low in 2. On the same structures the error was 0.26 eV (30%) in HSE06-D3(BJ), 0.28 eV (33%) in rev-vdW-DF2, 0.48 eV (56%) in RPBE. Of 5 differences over 0.3 eV between those cases, r²SCAN+rVV10 had the right sign in 3, and was off by 0.45 eV (55%) on average. One reference was measured in supercritical CO₂, and one is our slope through two measured rates. No barrier of a metal precursor, or on a nitride, was checked. As a rough test of energies, one molecule's ligand exchanges in r²SCAN+rVV10 released this share of a whole cycle's measured heat, which includes the film's condensation: 72% for Al₂O₃. RPBE has no dispersion term, so can put a state that dispersion binds, as it does a large adsorbed molecule, far too high. The methods' agreement is therefore also counted without it."], "members": [{"member": "hydroxylated bixbyite In₂O₃(111), with 3.4 bridging OH per nm²", "r²SCAN+rVV10": -0.28, "HSE06-D3(BJ)": -0.27, "rev-vdW-DF2": 0.0, "RPBE": 0.92, "ωB97M-V": 0.01}, {"member": "hydroxylated rutile SnO₂(110), with 4.7 terminal OH and 4.7 bridging OH per nm²", "r²SCAN+rVV10": -0.14, "HSE06-D3(BJ)": -0.13, "rev-vdW-DF2": 0.13, "RPBE": 0.85}, {"member": "hydroxylated wurtzite ZnO(0001), with 5.6 bridging OH per nm²", "note": "Only a later part of the step has a saddle."}, {"member": "hydroxylated β-Ga₂O₃(010), with 5.8 terminal OH and 5.8 bridging OH per nm²", "r²SCAN+rVV10": -0.47, "HSE06-D3(BJ)": -0.36, "rev-vdW-DF2": -0.14, "RPBE": 0.64, "ωB97M-V": -0.3}], "agreement": {"margin": 0.03, "all methods but RPBE": {"on_each_member's_sign": {"agree": 1, "disagree": 1, "too_close_to_tell": 1}, "on_each_pair's_order": {"agree": 3, "disagree": 0}}, "all methods": {"on_each_member's_sign": {"agree": 0, "disagree": 3}, "on_each_pair's_order": {"agree": 2, "disagree": 1}}, "HSE06-D3(BJ) against r²SCAN+rVV10": {"on_each_member's_sign": {"agree": 3, "disagree": 0}, "on_each_pair's_order": {"agree": 3, "disagree": 0}, "mean_difference": 0.0433, "mean_absolute_difference_as_percent_of_the_mean_size": 14.6, "mean_absolute_difference_in_changes_between_members_as_percent_of_their_mean_size": 30.3}, "rev-vdW-DF2 against r²SCAN+rVV10": {"on_each_member's_sign": {"agree": 1, "disagree": 1, "too_close_to_tell": 1}, "on_each_pair's_order": {"agree": 3, "disagree": 0}, "mean_difference": 0.293, "mean_absolute_difference_as_percent_of_the_mean_size": 98.9, "mean_absolute_difference_in_changes_between_members_as_percent_of_their_mean_size": 18.2}, "ωB97M-V against r²SCAN+rVV10": {"on_each_member's_sign": {"agree": 1, "disagree": 0, "too_close_to_tell": 1}, "on_each_pair's_order": {"agree": 1, "disagree": 0}, "mean_difference": 0.23, "mean_absolute_difference_as_percent_of_the_mean_size": 61.3, "mean_absolute_difference_in_changes_between_members_as_percent_of_their_mean_size": 63.2}, "RPBE against r²SCAN+rVV10": {"on_each_member's_sign": {"agree": 0, "disagree": 3}, "on_each_pair's_order": {"agree": 2, "disagree": 1}, "mean_difference": 1.1, "mean_absolute_difference_as_percent_of_the_mean_size": 370.8, "mean_absolute_difference_in_changes_between_members_as_percent_of_their_mean_size": 63.6}}}, {"quantity": "the adsorption energy, in eV", "methods_and_checks": ["Plane-wave PAW DFT on slabs in the DFT code, with no zero-point terms. A learned potential proposed the structures, r²SCAN+rVV10 converged them, and any other method is a single point on those. This sort of step missed our check against measurements. Against 4 measured apparent activation energies, of silanes with silica's OH and of water with Al–CH₃, with zero-point terms added, r²SCAN+rVV10 was off by 0.27 eV on average (31% of their mean size), and too low in 2. On the same structures the error was 0.26 eV (30%) in HSE06-D3(BJ), 0.28 eV (33%) in rev-vdW-DF2, 0.48 eV (56%) in RPBE. Of 5 differences over 0.3 eV between those cases, r²SCAN+rVV10 had the right sign in 3, and was off by 0.45 eV (55%) on average. One reference was measured in supercritical CO₂, and one is our slope through two measured rates. No barrier of a metal precursor, or on a nitride, was checked. As a rough test of energies, one molecule's ligand exchanges in r²SCAN+rVV10 released this share of a whole cycle's measured heat, which includes the film's condensation: 72% for Al₂O₃. RPBE has no dispersion term, so can put a state that dispersion binds, as it does a large adsorbed molecule, far too high. The methods' agreement is therefore also counted without it."], "members": [{"member": "hydroxylated bixbyite In₂O₃(111), with 3.4 bridging OH per nm²", "r²SCAN+rVV10": -1.06, "HSE06-D3(BJ)": -1.06, "rev-vdW-DF2": -0.71, "RPBE": 0.21, "ωB97M-V": -1.02}, {"member": "hydroxylated rutile SnO₂(110), with 4.7 terminal OH and 4.7 bridging OH per nm²", "r²SCAN+rVV10": -0.51, "HSE06-D3(BJ)": -0.52, "rev-vdW-DF2": -0.31, "RPBE": 0.34}, {"member": "hydroxylated wurtzite ZnO(0001), with 5.6 bridging OH per nm²", "note": "Its own record lists a doubt. In its adsorbed state a bond of the surface's own has already changed. Its path starts with one bond already parted, for which no saddle was located.", "r²SCAN+rVV10": -1.14, "HSE06-D3(BJ)": -1.16, "rev-vdW-DF2": -0.72, "RPBE": 0.26, "ωB97M-V": -1.01}, {"member": "hydroxylated β-Ga₂O₃(010), with 5.8 terminal OH and 5.8 bridging OH per nm²", "r²SCAN+rVV10": -0.8, "HSE06-D3(BJ)": -0.74, "rev-vdW-DF2": -0.54, "RPBE": 0.26, "ωB97M-V": -0.75}], "agreement": {"margin": 0.03, "all methods but RPBE": {"on_each_member's_sign": {"agree": 4, "disagree": 0}, "on_each_pair's_order": {"agree": 5, "disagree": 0, "too_close_to_tell": 1}}, "all methods": {"on_each_member's_sign": {"agree": 0, "disagree": 4}, "on_each_pair's_order": {"agree": 4, "disagree": 1, "too_close_to_tell": 1}}, "HSE06-D3(BJ) against r²SCAN+rVV10": {"on_each_member's_sign": {"agree": 4, "disagree": 0}, "on_each_pair's_order": {"agree": 6, "disagree": 0}, "mean_difference": 0.0075, "mean_absolute_difference_as_percent_of_the_mean_size": 2.6, "mean_absolute_difference_in_changes_between_members_as_percent_of_their_mean_size": 11.6}, "rev-vdW-DF2 against r²SCAN+rVV10": {"on_each_member's_sign": {"agree": 4, "disagree": 0}, "on_each_pair's_order": {"agree": 5, "disagree": 0, "too_close_to_tell": 1}, "mean_difference": 0.307, "mean_absolute_difference_as_percent_of_the_mean_size": 35.0, "mean_absolute_difference_in_changes_between_members_as_percent_of_their_mean_size": 34.9}, "ωB97M-V against r²SCAN+rVV10": {"on_each_member's_sign": {"agree": 3, "disagree": 0}, "on_each_pair's_order": {"agree": 2, "disagree": 0, "too_close_to_tell": 1}, "mean_difference": 0.0733, "mean_absolute_difference_as_percent_of_the_mean_size": 7.3, "mean_absolute_difference_in_changes_between_members_as_percent_of_their_mean_size": 26.5}, "RPBE against r²SCAN+rVV10": {"on_each_member's_sign": {"agree": 0, "disagree": 4}, "on_each_pair's_order": {"agree": 4, "disagree": 1, "too_close_to_tell": 1}, "mean_difference": 1.15, "mean_absolute_difference_as_percent_of_the_mean_size": 130.5, "mean_absolute_difference_in_changes_between_members_as_percent_of_their_mean_size": 86.5}}}, {"quantity": "the reaction energy, in eV", "methods_and_checks": ["Plane-wave PAW DFT on slabs in the DFT code, with no zero-point terms. A learned potential proposed the structures, r²SCAN+rVV10 converged them, and any other method is a single point on those. This sort of step missed our check against measurements. Against 4 measured apparent activation energies, of silanes with silica's OH and of water with Al–CH₃, with zero-point terms added, r²SCAN+rVV10 was off by 0.27 eV on average (31% of their mean size), and too low in 2. On the same structures the error was 0.26 eV (30%) in HSE06-D3(BJ), 0.28 eV (33%) in rev-vdW-DF2, 0.48 eV (56%) in RPBE. Of 5 differences over 0.3 eV between those cases, r²SCAN+rVV10 had the right sign in 3, and was off by 0.45 eV (55%) on average. One reference was measured in supercritical CO₂, and one is our slope through two measured rates. No barrier of a metal precursor, or on a nitride, was checked. As a rough test of energies, one molecule's ligand exchanges in r²SCAN+rVV10 released this share of a whole cycle's measured heat, which includes the film's condensation: 72% for Al₂O₃. RPBE has no dispersion term, so can put a state that dispersion binds, as it does a large adsorbed molecule, far too high. The methods' agreement is therefore also counted without it."], "members": [{"member": "hydroxylated bixbyite In₂O₃(111), with 3.4 bridging OH per nm²", "r²SCAN+rVV10": -1.44, "HSE06-D3(BJ)": -1.47, "rev-vdW-DF2": -1.26, "RPBE": -0.99, "ωB97M-V": -1.34}, {"member": "hydroxylated rutile SnO₂(110), with 4.7 terminal OH and 4.7 bridging OH per nm²", "r²SCAN+rVV10": -1.67, "HSE06-D3(BJ)": -1.66, "rev-vdW-DF2": -1.41, "RPBE": -1.09}, {"member": "hydroxylated wurtzite ZnO(0001), with 5.6 bridging OH per nm²", "note": "Its own record lists a doubt.", "r²SCAN+rVV10": -1.32, "HSE06-D3(BJ)": -1.33, "rev-vdW-DF2": -1.19, "RPBE": -0.99, "ωB97M-V": -1.2}, {"member": "hydroxylated β-Ga₂O₃(010), with 5.8 terminal OH and 5.8 bridging OH per nm²", "r²SCAN+rVV10": -2.0, "HSE06-D3(BJ)": -1.95, "rev-vdW-DF2": -1.68, "RPBE": -1.32, "ωB97M-V": -1.99}], "agreement": {"margin": 0.03, "all methods but RPBE": {"on_each_member's_sign": {"agree": 4, "disagree": 0}, "on_each_pair's_order": {"agree": 6, "disagree": 0}}, "all methods": {"on_each_member's_sign": {"agree": 4, "disagree": 0}, "on_each_pair's_order": {"agree": 5, "disagree": 0, "too_close_to_tell": 1}}, "HSE06-D3(BJ) against r²SCAN+rVV10": {"on_each_member's_sign": {"agree": 4, "disagree": 0}, "on_each_pair's_order": {"agree": 6, "disagree": 0}, "mean_difference": 0.005, "mean_absolute_difference_as_percent_of_the_mean_size": 1.6, "mean_absolute_difference_in_changes_between_members_as_percent_of_their_mean_size": 11.5}, "rev-vdW-DF2 against r²SCAN+rVV10": {"on_each_member's_sign": {"agree": 4, "disagree": 0}, "on_each_pair's_order": {"agree": 6, "disagree": 0}, "mean_difference": 0.223, "mean_absolute_difference_as_percent_of_the_mean_size": 13.8, "mean_absolute_difference_in_changes_between_members_as_percent_of_their_mean_size": 28.6}, "ωB97M-V against r²SCAN+rVV10": {"on_each_member's_sign": {"agree": 3, "disagree": 0}, "on_each_pair's_order": {"agree": 3, "disagree": 0}, "mean_difference": 0.0767, "mean_absolute_difference_as_percent_of_the_mean_size": 4.8, "mean_absolute_difference_in_changes_between_members_as_percent_of_their_mean_size": 16.2}, "RPBE against r²SCAN+rVV10": {"on_each_member's_sign": {"agree": 4, "disagree": 0}, "on_each_pair's_order": {"agree": 5, "disagree": 0, "too_close_to_tell": 1}, "mean_difference": 0.51, "mean_absolute_difference_as_percent_of_the_mean_size": 31.7, "mean_absolute_difference_in_changes_between_members_as_percent_of_their_mean_size": 52.0}}}]}